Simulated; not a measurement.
{"material": "amorphous Si₄₅B₃₇N₁₈ at 2.664 g/cm³", "family": "covalent amorphous films", "design": {"base": "Si", "second": "N", "second_percent": 18, "third": "B", "third_percent": 37, "fourth": null, "fourth_percent": 0, "packing": 104}, "nominal_atomic_percent": {"B": 37.0, "N": 18.0, "Si": 45.0}, "method": "One cell of this glass, which learned potentials quenched from the melt and DFT then relaxed. One cell's values scatter about the glass's. Springs hindered gas molecules from forming while it was hot, and where there is Si they also hinder any O from bonding to C or H. The density is an input. So fast a quench leaves far more dangling bonds than a real film has, and the composition may really crystallise or unmix. VASP then calculated the cells in r²SCAN+rVV10 at one k-point, without spin. A cell counts as relaxed if no force is over 0.15 eV/Å. A learned potential proposes how the ions follow a strain or a field, and directions in which it slides are pinned. That can leave one cell's modulus a fifth too high. The moduli are Voigt's averages, an upper bound. Neighbours are counted within 0.4 Å of the sum of their covalent radii but not across four-membered rings, and their means are over the atoms other than hydrogen. The mean bond length averages each kind of bond's median, and leaves out bonds to hydrogen. The formation energy is from the elements' crystals and molecules, whose runs had their own cutoff and k-meshes, with no correction. The electrons' responses are plain r²SCAN's. The spectrum is of independent electrons on a finer mesh, with the empty bands raised by HSE06's shift. The index is at 633 nm, from ε∞ in a finite field, with that spectrum's dispersion. A defect's absorption can pull a cell's index below √ε∞.", "check_against_measurements": {"summary": "Against measurements on deposited films, at their measured densities, this method's mean error, and its root-mean-square error in a change, were: Young's modulus 15% high and 31% (9 cases, and 4 with no value); index 31% high and 76% (10 cases, and 7 with no value); dielectric constant κ 4% low and 23% (13 cases, and 1 with no value). Over amorphous materials of all sorts, they were 1% high and 2% for 50 bond lengths, and 1% high and 13% for 53 coordination numbers. The index did no better than predicting no change. No formation energy or thermal conductivity was compared.", "properties": {"Young's modulus": {"bar": "missed, with an error in a change of 31%, against a bar of 22% and 143% for predicting no change", "least_change_taken_as_resolved": "37%"}, "dielectric constant κ": {"bar": "missed, with an error in a change of 23%, against a bar of 15% and 40% for predicting no change", "least_change_taken_as_resolved": "27%"}, "mean bond length": {"bar": "missed, with an error in a change of 2.7% among films, against a bar of 2% and 22% for predicting no change", "least_change_taken_as_resolved": "4%"}, "mean coordination number": {"bar": "missed, with an error in a change of 13% (15% among films), against a bar of 10% and 69% for predicting no change", "least_change_taken_as_resolved": "17%"}}, "failed": {"refractive index": "an error in a change of 76%, against a bar of 3.5% and 18% for predicting no change"}}, "atoms_in_the_cell": {"B": 36, "N": 18, "Si": 44}, "density_g_per_cm3": 2.664, "youngs_modulus_gpa": 202.688, "mean_coordination": 4.429, "mean_bond_length_angstrom": 1.933, "formation_energy_ev_per_atom": -0.08, "pressure_gpa": 1.365, "bulk_modulus_gpa": 131.388, "shear_modulus_gpa": 81.539, "hse06_gap_between_levels_at_gamma_ev": 0.68, "failures": ["It gave no response to a field. Its ε∞ was very uneven or far too large, as a level in the gap can make it, and is left out."], "structure_from_the_learned_potential": {"cubic_cell_side_angstrom": 10.537, "positions_angstrom": {"B": [[10.158, 2.319, 1.03], [3.858, 4.175, 3.273], [6.511, 5.712, 3.145], [8.535, 1.95, 0.611], [0.235, 7.649, 3.115], [0.743, 8.536, 5.734], [10.018, 0.484, 6.812], [0.729, 2.481, 10.169], [10.381, 7.338, 4.792], [1.493, 7.797, 4.336], [9.222, 8.205, 3.785], [5.026, 4.332, 9.787], [0.878, 4.52, 2.98], [1.333, 8.966, 2.981], [1.314, 1.372, 0.823], [1.77, 5.036, 8.988], [3.097, 3.776, 0.915], [1.704, 3.97, 10.301], [0.109, 3.932, 0.452], [2.241, 4.328, 4.138], [9.591, 8.736, 5.404], [9.685, 4.591, 3.34], [9.375, 9.973, 4.083], [5.072, 1.597, 6.339], [2.608, 2.187, 1.745], [1.454, 4.77, 1.31], [2.435, 2.417, 10.521], [4.041, 10.309, 9.716], [2.359, 3.786, 2.5], [2.366, 4.713, 5.903], [1.705, 9.59, 4.562], [0.108, 10.16, 5.363], [10.25, 3.191, 2.549], [7.355, 8.748, 8.888], [0.491, 10.445, 3.592], [10.146, 9.211, 2.659]], "N": [[6.618, 4.868, 4.411], [5.596, 1.329, 1.41], [6.921, 5.105, 7.373], [5.729, 2.872, 6.029], [4.13, 6.603, 7.846], [8.742, 6.225, 9.305], [7.026, 2.371, 8.32], [6.433, 7.608, 9.016], [5.848, 0.429, 6.706], [0.442, 4.993, 8.295], [4.118, 9.209, 8.761], [4.455, 4.187, 0.546], [4.747, 3.023, 3.423], [8.55, 0.12, 7.053], [6.34, 4.938, 10.02], [4.615, 3.904, 8.441], [7.377, 2.187, 3.596], [7.084, 10.258, 9.343]], "Si": [[6.974, 2.375, 1.666], [5.854, 10.079, 5.17], [7.105, 5.99, 8.908], [1.068, 9.271, 7.518], [3.337, 9.517, 7.226], [2.097, 10.207, 0.179], [3.47, 1.552, 9.08], [6.872, 9.326, 1.934], [7.53, 0.267, 3.714], [3.074, 9.082, 1.97], [6.458, 7.869, 5.619], [3.347, 5.015, 7.757], [8.421, 2.778, 9.311], [4.209, 7.485, 6.332], [4.255, 1.537, 2.559], [3.887, 7.19, 0.89], [0.478, 4.591, 6.653], [6.091, 3.599, 7.538], [8.408, 5.405, 1.964], [2.923, 6.429, 4.677], [9.04, 2.773, 4.09], [3.74, 10.201, 4.008], [5.688, 10.477, 0.289], [4.693, 7.632, 9.152], [1.87, 6.475, 10.508], [8.279, 8.928, 6.905], [8.721, 0.286, 10.147], [0.868, 8.456, 9.67], [9.662, 4.758, 9.414], [6.104, 3.248, 4.422], [4.509, 6.043, 2.866], [7.318, 7.572, 3.347], [10.296, 1.391, 8.693], [0.942, 1.704, 2.846], [0.086, 6.224, 1.784], [7.131, 0.726, 7.819], [9.16, 7.881, 9.601], [1.795, 2.717, 5.423], [7.396, 5.68, 5.786], [10.106, 2.414, 6.139], [9.629, 5.557, 5.129], [9.008, 9.065, 1.048], [6.176, 4.542, 1.217], [3.156, 1.312, 6.755]]}}, "structure_relaxed_by_dft": {"cubic_cell_side_angstrom": 10.537, "positions_angstrom": {"B": [[10.198, 2.236, 0.967], [3.804, 4.078, 3.254], [6.509, 5.655, 3.142], [8.54, 1.937, 0.63], [0.266, 7.65, 3.1], [0.731, 8.515, 5.717], [10.064, 0.46, 6.825], [0.752, 2.462, 10.115], [10.38, 7.329, 4.76], [1.494, 7.798, 4.332], [9.231, 8.196, 3.757], [4.988, 4.326, 9.839], [0.877, 4.709, 3.06], [1.36, 8.98, 2.978], [1.298, 1.32, 0.767], [1.776, 5.051, 9.036], [3.031, 3.731, 0.975], [1.731, 3.966, 10.317], [0.082, 3.89, 0.419], [2.179, 4.31, 4.184], [9.568, 8.718, 5.392], [9.635, 4.496, 3.344], [9.381, 9.973, 4.08], [5.074, 1.631, 6.392], [2.597, 2.079, 1.722], [1.362, 4.592, 1.394], [2.434, 2.392, 10.518], [4.124, 10.298, 9.699], [2.166, 3.54, 2.635], [2.441, 4.744, 5.958], [1.713, 9.599, 4.579], [0.119, 10.153, 5.341], [10.418, 3.511, 2.17], [7.419, 8.726, 8.87], [0.49, 10.453, 3.601], [10.169, 9.222, 2.652]], "N": [[6.592, 4.862, 4.427], [5.61, 1.303, 1.436], [6.934, 5.112, 7.41], [5.734, 2.888, 6.06], [4.146, 6.625, 7.833], [8.737, 6.229, 9.378], [7.034, 2.385, 8.345], [6.446, 7.598, 9.036], [5.866, 0.452, 6.701], [0.415, 4.997, 8.295], [4.139, 9.21, 8.727], [4.404, 4.155, 0.605], [4.705, 2.963, 3.47], [8.557, 0.13, 7.03], [6.296, 4.951, 10.085], [4.613, 3.917, 8.476], [7.389, 2.174, 3.604], [7.106, 10.271, 9.347]], "Si": [[6.995, 2.351, 1.693], [5.877, 10.067, 5.196], [7.098, 5.987, 8.962], [1.033, 9.339, 7.437], [3.306, 9.529, 7.208], [2.106, 10.209, 0.102], [3.559, 1.574, 9.115], [6.914, 9.34, 1.934], [7.533, 0.253, 3.733], [3.054, 9.087, 1.91], [6.457, 7.836, 5.595], [3.352, 5.046, 7.81], [8.431, 2.812, 9.324], [4.23, 7.517, 6.328], [4.254, 1.464, 2.587], [3.806, 7.175, 0.831], [0.518, 4.664, 6.659], [6.097, 3.614, 7.579], [8.497, 5.578, 2.037], [2.952, 6.447, 4.694], [9.078, 2.732, 4.122], [3.754, 10.142, 4.029], [5.743, 10.462, 0.288], [4.719, 7.647, 9.142], [1.813, 6.647, 10.255], [8.235, 8.948, 6.877], [8.737, 0.283, 10.172], [0.812, 8.585, 9.547], [9.647, 4.763, 9.41], [6.094, 3.226, 4.44], [4.416, 5.962, 2.804], [7.292, 7.566, 3.323], [10.241, 1.414, 8.702], [0.792, 1.675, 2.684], [0.291, 6.367, 1.607], [7.15, 0.742, 7.832], [9.14, 7.889, 9.69], [1.814, 2.803, 5.608], [7.391, 5.666, 5.817], [10.08, 2.382, 6.157], [9.633, 5.539, 5.115], [9.031, 9.079, 1.059], [6.126, 4.49, 1.265], [3.186, 1.315, 6.797]]}}, "run_times": ["melt and quenches on learned NEPs in LAMMPS, and an anneal on PET-MAD-S 1.6, 6 runs (98 to 102 atoms): 4,528 to 6,436 s each on 4 vCPUs (AMD EPYC).", "r²SCAN+rVV10 relaxation in VASP, 6 runs (98 to 102 atoms): 361 to 1,093 s each on 16 vCPUs (AMD EPYC, Intel Xeon).", "r²SCAN response to a field in VASP, 3 runs (98 to 102 atoms): 1,039 to 2,110 s each on 16 vCPUs (AMD EPYC, Intel Xeon).", "r²SCAN+rVV10 force constants in VASP, 3 runs (98 to 102 atoms): 548 to 569 s each on 16 vCPUs (AMD EPYC).", "r²SCAN+rVV10 elastic constants in VASP, 6 runs (98 to 102 atoms): 591 to 1,033 s each on 16 vCPUs (AMD EPYC, Intel Xeon).", "HSE06 levels in VASP, 4 runs (98 to 102 atoms): 70 to 97 s each on 16 vCPUs (AMD EPYC, Intel Xeon).", "r²SCAN optical spectrum in VASP, 4 runs (98 to 102 atoms): 279 to 432 s each on 16 vCPUs (AMD EPYC).", "r²SCAN response to a field in VASP, with no result: 65 s on 16 vCPUs (AMD EPYC)."]}